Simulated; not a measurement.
{"formula": "Na3ScI4Br2", "space_group": "C2", "property": "relaxed structure and formation energy", "method": {"name": "r²SCAN+rVV10", "program": "our DFT code"}, "notes": ["A learned potential took the relaxation's first steps, and DFT finished it. No distortion of lower symmetry was looked for, except any that an order of spins or orbitals brings, so the crystal may be unstable against one.", "The values with spin–orbit coupling rest on a further run, with no atom moved. All the others leave it out. In our tests on six compounds, our DFT code and VASP differed by 0.01 eV per atom on average in the coupling's effect on the formation energy.", "The hull is built from a list of measured and predicted phases of these elements, in the same method. Most of those were relaxed by a learned potential and then loosely by DFT, which in a few left the potential's cell as it was.", "In our tests the cohesive energies of 22 transition metals missed by 0.4 eV per atom on average, and a compound carries its elements' errors in proportion.", "A label such as Na1 counts that element's sites, in the structure's order.", "Our list of phases has no other structure of this formula, so none was compared.", "The gap of a halide in r²SCAN+rVV10 is typically 25 to 35% too narrow, by our tests.", "With spin–orbit coupling a gap in r²SCAN+rVV10 is usually too narrow, so it needn't be nearer the real one than the gap without."], "structure": {"cell": {"a": 7.508, "b": 12.872, "c": 7.524, "beta": 111.63}, "sites": [["Na", "2a", 0, 0, 0], ["Na", "2a", 0, 0.3192, 0], ["Na", "2b", 0, 0.8087, 0.5], ["Sc", "2a", 0, 0.6573, 0], ["I", "4c", 0.245, 0.8149, 0.2495], ["I", "4c", 0.2421, 0.5019, 0.2529], ["Br", "4c", 0.2209, 0.6598, 0.7909]], "relaxed_in": "r²SCAN+rVV10", "before_relaxation": {"source": "a calculated one, made by putting other elements into a structure from the Materials Project or the Crystallography Open Database and relaxing it with the learned potential PET-OMat", "space_group": "C2", "cell": {"a": 7.695, "b": 13.152, "c": 7.805, "beta": 110.45}, "sites": [["Na", "2a", 0, 0, 0], ["Na", "2a", 0, 0.3219, 0], ["Na", "2b", 0, 0.8017, 0.5], ["Sc", "2a", 0, 0.6574, 0], ["I", "4c", 0.232, 0.8138, 0.2416], ["I", "4c", 0.2346, 0.504, 0.2407], ["Br", "4c", 0.2232, 0.6627, 0.8017]]}}, "values": {"formation_energy_eV_per_atom": -1.571, "energy_above_hull_meV_per_atom": 25, "cohesive_energy_eV_per_atom": 3.21, "band_gap_eV": 2.71, "gap_is_direct": true, "least_direct_gap_eV": 2.71, "density_g_per_cm3": 3.84, "volume_Å3_per_atom": 33.8, "magnetic_order": "none", "formation_energy_with_spin_orbit_eV_per_atom": -1.559, "band_gap_with_spin_orbit_eV": 2.53, "least_direct_gap_with_spin_orbit_eV": 2.6, "dimensions_of_bonding": 3, "is_polar": true, "nearest_neighbours_Å": {"Sc–Br": 2.67, "Sc–I": 2.89, "Na–Br": 2.92}, "neighbours": {"Na1, Na2 and Na3": "2 Br at 2.92 to 2.94 Å and 4 I at 3.08 to 3.28 Å [NaBr₂I₄ octahedron, angles 81 to 100°]", "Sc": "2 Br at 2.67 Å and 4 I (2 at 2.89 and 2 at 2.91 Å) [ScBr₂I₄ octahedron]", "I1 and I2": "1 Sc at 2.89 to 2.91 Å and 3 Na at 3.08 to 3.28 Å", "Br": "1 Sc at 2.67 Å and 3 Na (1 at 2.92 and 2 at 2.94 Å)"}, "lowest_mixture_of_other_formulas": [{"formula": "NaI", "space_group": "Fm-3m", "share_of_atoms": 0.6, "formation_energy_eV_per_atom": -1.472, "structure_is_from": "the Materials Project"}, {"formula": "ScBr3", "space_group": "R-3", "share_of_atoms": 0.267, "formation_energy_eV_per_atom": -1.954, "structure_is_by_analogy": true}, {"formula": "ScI3", "space_group": "R-3", "share_of_atoms": 0.133, "formation_energy_eV_per_atom": -1.437, "structure_is_by_analogy": true}], "energy_above_that_mixture_meV_per_atom": 25}, "notes_on_the_results": {"notes": ["Through their 4 I and 2 Br, Na1 and Na2 each share edges with 5 Na and 3 Sc, and corners with 2 Na (Na–Br/I–Na 163 to 179°). Through its 4 I and 2 Br, Na3 shares edges with 4 Na and 2 Sc, and corners with 4 Na (Na–Br/I–Na 163 to 179°) and 2 Sc. Through its 4 I and 2 Br, Sc shares edges with 8 Na, and corners with 2 Na.", "The formation energy is relative to bcc Na, hcp Sc (ferromagnetic in r²SCAN+rVV10, unlike the real metal; the moments lower that metal by about 40 meV per Sc atom), solid I₂ and solid Br₂.", "No moments survive from a start with parallel spins.", "The band gap is direct, at the zone-boundary point k = (0, 1, 0). Here k is in the reciprocal axes of the conventional cell."], "on_the_method": {"known_error": "On compounds with a large volume per atom in our tests, it missed measured formation enthalpies by 0.06 eV per atom and volumes by 1.7% on average. Its competing phases and elements may have used any of our builds. Put on one zero, their energies agreed within 0.13 meV per atom in nine of ten, but about one magnetic run in fifty ended in another state."}}, "run_times": {"relaxation_and_ground_state": ["The learned potential PET-MAD, first guess at the structure, which DFT may not use (10 atoms): 11 s on 4 vCPUs (AMD EPYC).", "Our DFT code, r²SCAN+rVV10 single point, 2 runs (10 atoms, 3×3×3 k-mesh): 18 s and 39 s (spin-polarised) on 4 vCPUs (Intel Xeon).", "Our DFT code, r²SCAN+rVV10 single point (10 atoms, 5×5×5 k-mesh): 16 s on 16 vCPUs (Intel Xeon).", "Our DFT code, r²SCAN+rVV10 relaxation (10 atoms, 3×3×3 k-mesh, 5 steps): 6 s on 16 vCPUs (AMD EPYC).", "Our DFT code, r²SCAN+rVV10 single point with band energies (10 atoms, 3×3×3 k-mesh, bands at 78 k-points): 17 s on 16 vCPUs (Intel Xeon).", "Our DFT code, r²SCAN+rVV10 single point with band energies (10 atoms, 3×3×3 k-mesh, bands at 5 k-points): 21 s on 4 vCPUs (Intel Xeon).", "Our DFT code, r²SCAN+rVV10+SOC single point with band energies, 2 runs (10 atoms, 3×3×3 k-mesh): 13 s (with a search for the band edges over many further k-points) and 16 s (bands at 10 k-points) on 16 vCPUs (Intel Xeon).", "Together these used 24 vCPU-minutes."]}}